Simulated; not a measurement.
{"formula": "RbCe2SbS8", "space_group": "Cm", "property": "Mössbauer parameters", "of": {"nucleus": "121Sb"}, "method": {"name": "r²SCAN+rVV10", "program": "dft", "known_error": "In our tests its isomer shifts missed 16 measured ones by 0.5 mm/s on average, and its quadrupole couplings missed 83 measured ones of various elements, three of them Sb's, by 10% in the median."}, "notes": ["The parameters are for atoms at rest. Velocities are for the γ ray of 37.13 keV. The coupling is eQVzz, for the ground level's tabulated quadrupole moment Q of −543 mb (Stone, IAEA, INDC(NDS)-0833, 2021).", "The isomer shift is against InSb, from the density at the nucleus by a straight line that is fitted to the measured shifts of 16 sites. In our tests that line put InSb itself at +0.47 mm/s, and not at zero. How well it ranks similar crystals hasn't been tested.", "Spin–orbit coupling is left out, which can move the gradients at and beside Ce and Sb. In our tests it moved some heavy elements' by next to nothing, and Bi's in Bi₂Se₃ by over half.", "The remaining notes are on the crystal's structure and ground state.", "r²SCAN leaves the 4f electron of trivalent Ce at the Fermi level, which can make an insulator a metal. A partly filled 4f shell has several states in r²SCAN, and a calculation can end in one that is up to 0.1 eV per atom above the lowest.", "Without spin–orbit coupling, a narrow gap in r²SCAN+rVV10 of a compound of Sb, Te, Hg or Tl can be too wide as well as too narrow.", "With spin–orbit coupling a gap in r²SCAN+rVV10 is usually too narrow, so it needn't be nearer the real one than the gap without."], "caution": "The crystal's structure or ground state is in some doubt; see the notes after the results.", "structure": {"cell": {"a": 8.073, "b": 11.211, "c": 7.159, "beta": 106.63}, "sites": [["Rb", "2a", 0, 0, 0], ["Ce", "4b", 0.1308, 0.2497, 0.5331], ["Sb", "2a", 0.4579, 0, 0.839], ["S", "2a", 0.1622, 0, 0.6198], ["S", "2a", 0.6434, 0, 0.6225], ["S", "4b", 0.3208, 0.167, 0.2809], ["S", "4b", 0.3156, 0.3502, 0.293], ["S", "4b", 0.4487, 0.238, 0.8012]], "relaxed_in": "r²SCAN+rVV10", "starting_structure": "a guess, made by putting other elements into another crystal's structure, and relaxing or resizing it with learned potentials"}, "values": {"sites": {"Sb": {"isomer_shift_mm_per_s": -4.25, "quadrupole_coupling_mm_per_s": 8.89, "Vzz_1e21_V_per_m2": -20.3, "asymmetry": 0.71, "Vzz_axis": "at 50° to its shortest bond (to S)"}}}, "ground_state": {"method": "r²SCAN+rVV10", "program": "dft", "energy_above_hull_meV_per_atom": 4, "magnetic_order": "none"}, "notes_on_the_results": {"notes": ["By Löwdin's projections, Sb's valence shell holds 1.78 s and 2.42 p electrons, of which the p orbital along the axis of Vzz holds 0.95 electrons, and the two across it 0.73 each on average. These counts move charge from anions to cations, so they compare only between sites with like neighbours, and to about 0.03 electron. In our tests such counts followed large changes of a gradient, but not always those of about 10%. In a few test crystals an s electron was worth about −19 mm/s of shift, and a p electron +1.", "The remaining notes are on the crystal's structure and ground state.", "Its Ce comes out tetravalent, with no moment, which is doubtful in a compound without N, O, F or Cl: in our tests Ce was trivalent in all 30 such compounds that had a gap and a measured structure, though most of their formulas ask for that. So the real crystal, if it exists, may have moments on Ce, and then a narrower gap or none, whatever the method's usual error."]}, "run_times": {"this_property": ["r²SCAN+rVV10 single point with electric field gradients (12 atoms, 128 k-points): 62 s on 16 vCPUs (Intel Xeon).", "r²SCAN+rVV10 single point (12 atoms, 128 k-points): 40 s on 16 vCPUs (AMD EPYC).", "Together these used 27 vCPU-minutes."]}}